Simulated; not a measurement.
{"formula": "Rb4SrPu3O12", "space_group": "Im-3m", "property": "effective masses", "method": {"name": "r²SCAN without spin–orbit coupling or phonons, as the bare bands' conductivity masses, averaged over each edge's carriers at 300 K", "program": "The DFT code and BoltzTraP2 26.3.1", "known_error": "We have no test on magnets or on bands as narrow as its electrons', whose masses depend strongly on the functional, and whose real carriers often hop as small polarons."}, "notes": ["The distance to the next band is the least at one k-point, among the states within 0.1 eV of the edge.", "A density-of-states mass is that of one band with both spins which would hold as many carriers.", "The moments are held in their order, which a real crystal may have lost at 300 K. Another order, even of nearly the same energy, can halve or double a heavy mass.", "The calculated cell is nearly 4 copies of a smaller one. That folds the bands, so the next band can be the same one, brought from another wavevector.", "In reality an actinide's 5f bands are much changed by spin–orbit coupling and by correlation, which are left out, so the figures for any edge that is made of them are only a rough guide.", "The remaining notes are on the crystal's structure and ground state.", "A partly filled 5f shell has several states in r²SCAN, and a calculation can end in one that is up to 0.1 eV per atom above the lowest, with another gap and another ranking of the magnetic orders.", "r²SCAN puts the filled 5f levels of plutonium too high and the empty ones too low, so the real gap may be much wider than r²SCAN's, as it was by 1.5 to 2 eV in our tests of three dioxides.", "The ground state's two gaps alone don't show whether spin–orbit coupling has inverted the bands.", "With spin–orbit coupling a gap in r²SCAN is usually too narrow, unless the bands are inverted, so it needn't be nearer the real one than the gap without.", "r²SCAN can choose the wrong magnetic order, or give one to a crystal that really has none."], "caution": "Some of these results are doubtful; see the notes after them.", "values": {"electron_mass_mₑ": 3.4, "electron_density_of_states_mass_mₑ": 10, "effective_density_of_conduction_states_at_300_K_per_cm3": 8.5e+20, "distance_to_the_next_conduction_band_of_its_spin_eV": 0.0, "distance_to_the_conduction_bottom_of_the_other_spin_eV": 1.11, "hole_mass_mₑ": 1.4, "hole_density_of_states_mass_mₑ": 1.3, "effective_density_of_valence_states_at_300_K_per_cm3": 3.5e+19, "distance_to_the_next_valence_band_of_its_spin_eV": 0.26, "distance_to_the_valence_top_of_the_other_spin_eV": 1.22}, "structure": {"cell": {"a": 8.688}, "sites": [["Rb", "8c", 0.25, 0.25, 0.25], ["Sr", "2a", 0, 0, 0], ["Pu", "6b", 0, 0.5, 0.5], ["O", "12d", 0.25, 0, 0.5], ["O", "12e", 0.282, 0, 0]], "relaxed_in": "r²SCAN", "starting_structure": "a calculated one from the Alexandria database"}, "ground_state": {"method": "r²SCAN", "program": "dft", "energy_above_hull_meV_per_atom": 0, "magnetic_order": "ferromagnetic"}, "notes_on_the_results": {"notes": ["Spin–orbit coupling, which is left out, takes much of r²SCAN's gap, so the real masses may be far from these, and even several times lighter.", "The gap of these bands, 0.41 eV, is well under HSE06's, 1.99, so their edges may be other states than the real ones, or have other shapes.", "The remaining notes are on the crystal's structure and ground state.", "The ground state's moments on plutonium are the spins alone, without the orbital moments that spin–orbit coupling brings. The real moments on plutonium, and their order, may be quite different, or they may vanish."]}, "run_times": {"this_property": ["r²SCAN single point with band energies, 7 runs (20 atoms, 256 k-points, spin-polarised): from 30 s (bands at 16 k-points) to 66 s (bands at 92 k-points) on 16 vCPUs, summing to 5.9 min.", "BoltzTraP2, band interpolation and Boltzmann transport (20 atoms, 9 bands, 427 irreducible k-points): 13 s on 4 vCPUs (AMD EPYC).", "Together these used 95 vCPU-minutes."]}}